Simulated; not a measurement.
{"formula": "Na4Y3NpS8", "space_group": "R-3m", "property": "electric field gradients and quadrupole couplings", "method": {"name": "r²SCAN", "program": "dft", "known_error": "In our tests on 74 crystals, none a known magnet or with a U, 83 quadrupole couplings lay typically 10% from the measured ones, but small ones can be far off, and in four salts with nearly degenerate d orbitals Fe's Mössbauer splittings were mostly 1.6 to 3 times too large."}, "notes": ["The gradients are for atoms at rest. Vzz is the tensor's principal value of largest size. A coupling is the size of eQVzz/h, for the isotope's tabulated quadrupole moment Q (Stone, IAEA, INDC(NDS)-0833, 2021). A site's number counts its element's sites in the structure's order.", "Spin–orbit coupling is left out, which can move the gradients at and beside Np. In our tests it moved some heavy elements' by next to nothing, and Bi's in Bi₂Se₃ by over half.", "The gradients are those of the magnetic state, whose order, uneven filling of the orbitals or slight distortion can give a site a gradient or an asymmetry that the structure's symmetry forbids. Where it makes a site's atoms differ, the largest is given. An NQR line leaves out the hyperfine field of that order, which would split it.", "The remaining notes are on the crystal's structure and ground state.", "A partly filled 5f shell has several states in r²SCAN, and a calculation can end in one that is up to 0.1 eV per atom above the lowest, with another gap and another ranking of the magnetic orders.", "The ground state's moments on neptunium are the spins alone, without the orbital moments that spin–orbit coupling brings. The real moments on neptunium, and their order, may be quite different, or they may vanish.", "r²SCAN puts the filled 5f levels of neptunium too high and the empty ones too low, so the real gap may be much wider than r²SCAN's.", "With spin–orbit coupling a gap in r²SCAN is usually too narrow, so it needn't be nearer the real one than the gap without.", "r²SCAN can choose the wrong magnetic order, or give one to a crystal that really has none."], "caution": "The crystal's structure or ground state is in some doubt; see the notes after the results.", "structure": {"cell": {"a": 8.02, "c": 19.84}, "sites": [["Na", "3a", 0, 0, 0], ["Na", "9e", 0.5, 0, 0], ["Y", "9d", 0.5, 0, 0.5], ["Np", "3b", 0, 0, 0.5], ["S", "6c", 0, 0, 0.2427], ["S", "18h", 0.1637, 0.8363, 0.0901]], "relaxed_in": "r²SCAN", "starting_structure": "a calculated one from the Alexandria database"}, "values": {"sites": {"Na1": {"Vzz_1e21_V_per_m2": -0.188, "asymmetry": 0.0, "Vzz_axis": "along c", "isotope": "23Na", "quadrupole_coupling_size_MHz": 0.473, "highest_NQR_line_MHz": 0.236}, "Na2": {"Vzz_1e21_V_per_m2": -0.107, "asymmetry": 0.18, "Vzz_axis": "at 34° to its shortest bond (to S)", "isotope": "23Na", "quadrupole_coupling_size_MHz": 0.268, "highest_NQR_line_MHz": 0.135}, "Y": {"Vzz_1e21_V_per_m2": 1.71, "asymmetry": 0.13}, "Np": {"Vzz_1e21_V_per_m2": null}, "S1": {"Vzz_1e21_V_per_m2": -0.29, "asymmetry": 0.0, "isotope": "33S", "quadrupole_coupling_size_MHz": 0.48, "highest_NQR_line_MHz": 0.24}, "S2": {"Vzz_1e21_V_per_m2": -1.02, "asymmetry": 0.01, "isotope": "33S", "quadrupole_coupling_size_MHz": 1.72, "highest_NQR_line_MHz": 0.859}}}, "ground_state": {"method": "r²SCAN", "program": "dft", "energy_above_hull_meV_per_atom": 3, "magnetic_order": "ferromagnetic", "kind_of_order_is_decided_in_this_method": false}, "notes_on_the_results": {"notes": ["In 10²¹ V/m², Vzz comes out as +15.4 (asymmetry 0.00) at Np. That isn't given as a value, since the f shell may be partly filled, and this calculation can't be relied on for which of its orbitals are filled.", "The remaining notes are on the crystal's structure and ground state.", "The magnetic order is undecided, since the lowest states are too close to rank with confidence.", "The gap depends on the order: in r²SCAN and on the same k-points, another state, with opposed spins and no net moment, has a gap that is 0.06 eV wider."]}, "run_times": {"this_property": ["r²SCAN single point with electric field gradients (16 atoms, 128 k-points, spin-polarised): 51 s on 16 vCPUs (AMD EPYC)."]}}